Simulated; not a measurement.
{"formula": "MgCd3Te4", "space_group": "Amm2", "property": "doping limits", "method": {"name": "r²SCAN+rVV10 supercells of the charged native defects, at one k-point, corrected for their size, and set against HSE06's band edges", "program": "VASP 6.6.1, with our DFT code for the band edges and the permittivity, and pydefect 0.10.1 for the correction", "known_error": "Where two crystals' limits differed by 0.75 eV or more, the one with the lower value had reached the higher measured carrier density in 26 of 26 p-type pairs, mostly against three oxides, and 36 of 47 n-type ones, and in wide gaps the limits can be too hopeful by 0.7 eV or more."}, "notes": ["The limits are from vacancies of Mg, Cd and Te; interstitial Mg, Cd and Te; the antisites Te on Mg, Te on Cd, Mg on Te and Cd on Te. Net charges are in brackets, with any spin. With its electrons paired, each is taken at its usual charges, or, if it has none, at growing charges of both signs, up to one that is too great for it, and beyond 4 only as far as its ions' full charges lead. Unpaired electrons are tried where one of those states has a level for them. A listed state needn't be the defect's stable one anywhere in the gap, and at a high charge may include carriers that the host traps beside it. The supercell has 48 atoms, and its images lie 12.2 Å apart. There, at one mean-value k-point, away from Γ, VASP relaxed 88 defect structures with PBEsol, and then, with r²SCAN+rVV10, each defect's best at each charge that it held. A relaxation stops, often at its first step in the second functional, once it is predicted to gain under 4 meV more in the first or 8 meV in the second, and that gain is counted. One that runs out of steps may have up to 50 meV left. The size correction (after Kumagai and Oba) uses a static permittivity of 9.5.", "A limit is the Fermi level at which the first of these native defects costs nothing, and says nothing of whether a dopant dissolves or is shallow.", "The remaining notes are on the crystal's structure and ground state.", "The gap in r²SCAN+rVV10 is typically 20 to 30% too narrow, by our tests.", "With spin–orbit coupling a gap in r²SCAN+rVV10 is usually too narrow, so it needn't be nearer the real one than the gap without."], "caution": "Some of these results are doubtful; see the notes after them.", "values": {"host_band_gap_eV": 1.92, "p_type_limit_above_valence_band_eV": -0.01, "n_type_limit_below_conduction_band_eV": -0.15, "growth_for_these_limits": "the best for each doping"}, "structure": {"cell": {"a": 4.596, "b": 9.184, "c": 12.992}, "sites": [["Mg", "2a", 0, 0, 0], ["Cd", "2a", 0, 0, 0.498], ["Cd", "4e", 0.5, 0.2488, 0.249], ["Te", "2b", 0.5, 0, 0.1212], ["Te", "2b", 0.5, 0, 0.6239], ["Te", "4d", 0, 0.247, 0.8752]], "relaxed_in": "r²SCAN+rVV10", "starting_structure": "a calculated one, made by putting other elements into a structure from the Materials Project or the Crystallography Open Database and relaxing it with the learned potential PET-OMat"}, "ground_state": {"method": "r²SCAN+rVV10", "program": "our DFT code", "energy_above_hull_meV_per_atom": 2, "magnetic_order": "none"}, "notes_on_the_results": {"notes": ["Aligned by the mean electrostatic potential, HSE06's valence-band top lies 0.23 eV below r²SCAN+rVV10's, and its conduction-band bottom 0.16 eV above r²SCAN+rVV10's, whose gap is 1.52 eV with the supercell's settings. These values leave out spin–orbit coupling, which narrows the ground state's gap by 0.25 eV. The chemical potentials are bounded by the crystal's competing phases, calculated in our DFT code with r²SCAN+rVV10 at 0 K. Any lower form of its own formula is ignored. These energies put the crystal 2 meV per atom above its competing phases of other formulas, which is within the functional's error, so it is taken as level with them, which narrows the chemical potentials' range or fixes them.", "p-type limit: −0.01 eV, counted from the valence-band top into the gap, and so inside the band. Only with the Fermi level there would interstitial Mg (2+) cost nothing. By HSE06's edges that is too near the edge to tell whether p-type doping is hindered. This is with chemical potentials, counted from the elements at 0 K, of −1.97 eV for Mg, −0.95 eV for Cd and −0.09 eV for Te, in equilibrium with solid CdTe from the Materials Project, solid MgTe from the Materials Project and solid MgTe₂ from the Materials Project.", "In that growth, with the Fermi level at the valence-band top, the formation energies, in the order in which the donors would pin it, are 0.01 eV for interstitial Mg (2+), 0.21 eV for interstitial Cd (2+), 0.83 eV for Te on Cd (2+), 0.88 eV for Te on Mg (2+), 0.94 eV for the Te vacancy (2+), 2.52 eV for Cd on Te (4+), 2.60 eV for Mg on Te (4+), 2.44 eV for Cd on Te (3+, spin 1/2), 2.86 eV for Mg on Te (3+, spin 1/2), 2.11 eV for Cd on Te (2+), 1.07 eV for Te on Cd (+, spin 1/2), 1.11 eV for Te on Mg (+, spin 1/2), 2.88 eV for Mg on Te (2+), 1.59 eV for interstitial Cd (+, spin 1/2), 3.10 eV for Cd on Te (+, spin 1/2) and 4.06 eV for Mg on Te (+, spin 1/2). Where a defect costs more at a greater charge, by these energies it never takes that charge with the Fermi level in the gap. Interstitial Mg (2+) has 4 Te at 2.81 Å and 5 Cd at 3.36 to 3.40 Å.", "n-type limit: −0.15 eV, counted from the conduction-band bottom into the gap, and so inside the band. Only with the Fermi level there would the Mg vacancy (2−) cost nothing. By HSE06's edges that is too near the edge to tell whether n-type doping is hindered. This is with chemical potentials, counted from the elements at 0 K, of −1.03 eV for Mg, 0.00 eV for Cd and −1.03 eV for Te, in equilibrium with elemental Cd, solid CdTe from the Materials Project and solid MgTe from the Materials Project.", "In that growth, with the Fermi level at the conduction-band bottom, the formation energies, in the order in which the acceptors would pin it, are 0.29 eV for the Mg vacancy (2−), 0.33 eV for the Cd vacancy (2−), 1.44 eV for the Te vacancy (2−), 2.31 eV for the Te vacancy (3−, spin 1/2), 3.97 eV for Cd on Te (4−), 3.14 eV for Cd on Te (3−, spin 1/2), 2.11 eV for Cd on Te (2−), 5.01 eV for Mg on Te (4−), 3.92 eV for Mg on Te (3−, spin 1/2), 3.04 eV for Mg on Te (2−), 1.71 eV for the Te vacancy (−, spin 1/2), 1.76 eV for the Mg vacancy (−, spin 1/2), 1.89 eV for Cd on Te (−, spin 1/2), 3.79 eV for interstitial Te (2−), 3.13 eV for Mg on Te (−, spin 1/2) and 3.83 eV for interstitial Te (−, spin 1/2). Where a defect costs more at a greater charge, by these energies it never takes that charge with the Fermi level in the gap. For a lower form of interstitial Te (2−) and a lower form of Mg on Te (2−) there is only a rough estimate from PBEsol, by which each would pin the Fermi level later. Around the Mg vacancy (2−), its 4 nearest Te (at first 2.79 Å away) move about 0.25 Å inwards.", "Te on Mg (4+), Te on Mg (3+), Te on Cd (4+) and Te on Cd (3+) are left out, since each doesn't hold that charge here, and takes electrons from the valence band or from distant atoms. Whether a defect holds a charge was tested only in PBEsol or r²SCAN, so a state that is left out might be held with the Fermi level between r²SCAN's band edge and HSE06's. The p-type limit lies beyond r²SCAN's own band edge, so such a state could pin the Fermi level sooner. A hole or an electron in a wide orbital that is made of a band's own states is taken to move with that band's edge from r²SCAN to HSE06. The formation energies above include that change, which is 0.23 eV for the Mg vacancy (−, spin 1/2)."]}, "run_times": {"this_property": ["Our DFT code, r²SCAN single point, 2 runs (8 atoms): 6 s (32 k-points) and 13 s (128 k-points) on 4 vCPUs (AMD EPYC).", "Our DFT code, r²SCAN single point with band energies, 3 runs (8 atoms): from 6 s (32 k-points, bands at 10 k-points) to 23 s (32 k-points, bands at 63 k-points) on 4 vCPUs, summing to 42 s.", "Our DFT code, HSE06 single point with band energies (8 atoms, 45 k-points, bands at 1 k-point): 48 s on 16 vCPUs (AMD EPYC).", "Our DFT code, r²SCAN DFPT Γ-point phonons, permittivity and Born charges with their ground state (8 atoms, 54 k-points, 250-point k-mesh for the density and further k-points of its own for the field's response): 3.9 min on 4 vCPUs (AMD EPYC 9R45).", "pydefect, finite-size charge corrections, 120 runs: 2 to 3 s each on 4 vCPUs, summing to 4.3 min.", "Its runs, timed or not, include those on the perfect crystal, and any on an element, but not those behind its hull of competing phases."]}}